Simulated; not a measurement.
{"formula": "BeAl2O4", "space_group": "Pnma", "property": "relaxed structure and ground state", "method": {"name": "vdW-DF2", "program": "VASP 6.6.1", "in_general": "The crystal is relaxed with density functional theory in VASP, a plane-wave PAW code, using vdW-DF2, a nonlocal van der Waals functional, with spin. DFT starts from a learned potential's guess (PET-MAD or PET-OMat) where that lies near the starting structure, and from the starting structure too where the guess goes far. A few collinear magnetic orders are tried wherever a moment survives, and the relaxation keeps the starting symmetry unless such an order lowers it. All this is at 0 K, for perfectly ordered crystals, without zero-point energy, spin–orbit coupling or a Hubbard U. VASP gives the energies, forces and stresses, and our own optimiser moves the atoms and the cell, with the stress corrected for the finite cutoff."}, "values": {"volume_Å3_per_atom": 8.63, "density_g_per_cm3": 3.49, "formation_energy_eV_per_atom": -3.3, "band_gap_eV": 6.03, "least_direct_gap_eV": 6.03, "magnetic_order": "none"}, "structure": {"cell": {"a": 9.603, "b": 5.589, "c": 4.502}, "sites": [["Be", "4c", 0.093, 0.25, 0.4352], ["Al", "4a", 0, 0, 0], ["Al", "4c", 0.2741, 0.25, 0.9941], ["O", "4c", 0.0906, 0.25, 0.7879], ["O", "4c", 0.434, 0.25, 0.2411], ["O", "8d", 0.1624, 0.0166, 0.2592]], "relaxed_in": "vdW-DF2", "starting_structure": "a measured one from the Crystallography Open Database", "before_relaxation": {"space_group": "Pnma", "cell": {"a": 9.396, "b": 5.471, "c": 4.424}, "sites": [["Be", "4c", 0.0929, 0.25, 0.4333], ["Al", "4a", 0, 0, 0], ["Al", "4c", 0.2731, 0.25, 0.9949], ["O", "4c", 0.0901, 0.25, 0.7874], ["O", "4c", 0.433, 0.25, 0.2422], ["O", "8d", 0.1631, 0.0154, 0.2568]]}}, "measured": ["Measured at 298 K: a = 9.396 Å, b = 5.471 Å and c = 4.424 Å (Hazen and Finger, Physics and Chemistry of Minerals, 1987; COD 9005861). The relaxed volume is 6.2% larger. In the measured cell, the relaxed fractional coordinates put every atom within 0.02 Å of its measured place."], "notes_on_the_results": {"notes": ["Relaxed BeAl₂O₄: space group Pnma, 28 atoms in the primitive cell, 8.63 Å³ per atom, 3.49 g/cm³", "Neighbours: Be has 4 O (1 at 1.59, 2 at 1.67 and 1 at 1.72 Å) [BeO₄ tetrahedron, angles 98 to 119°]. Al1 has 6 O (2 at 1.90, 2 at 1.93 and 2 at 1.95 Å) [AlO₆ octahedron, angles 82 to 98°]. Al2 has 6 O at 1.90 to 2.07 Å [AlO₆ octahedron, angles 78 to 101°]. O1 has 1 Be at 1.59 Å and 3 Al (2 at 1.90 and 1 at 1.99 Å). O2 has 1 Be at 1.72 Å and 3 Al (1 at 1.90 and 2 at 1.93 Å). O3 has 1 Be at 1.67 Å and 3 Al (1 at 1.93, 1 at 1.95 and 1 at 2.07 Å). The shortest Be–Al distance is 2.57 Å, Al–Al 2.79 Å and Be–Be 3.37 Å.", "Formation energy: −3.300 eV per atom, from hcp Be (space group P6_3/mmc), fcc Al (space group Fm-3m) and O₂ molecules.", "Magnetism: no moments survive from a start with parallel spins.", "Band gap (vdW-DF2): 6.03 eV, direct, at Γ."]}, "run_times": {"this_calculation": ["VASP, vdW-DF2 single point, 2 runs (28 atoms): 66 s (24 k-points, spin-polarised, light settings) and 78 s (80 k-points) on 32 vCPUs.", "The learned potential PET-OMat, finite-difference Hessian to precondition DFT's relaxation (28 atoms): 9 s on 4 vCPUs (AMD EPYC).", "VASP, vdW-DF2 relaxation (28 atoms, 24 k-points, 4 steps): 3.5 min on 32 vCPUs (Intel Xeon).", "VASP, vdW-DF2 single point with band energies (28 atoms, 40 k-points, bands at 82 k-points): 2.7 min on 32 vCPUs (AMD EPYC).", "Together these used 4.6 vCPU-hours."]}}